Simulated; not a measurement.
{"material": "amorphous Ga₉₁Mg₉ oxide", "nominal_atomic_percent": {"Ga": 37.07, "Mg": 3.67, "O": 59.27}, "how_its_cells_were_made": "The learned potential PET-MAD-S 1.6 cooled 6 melts of about 102 atoms (starting temperature 2700 to 3100 K) at 60 to 69 K/ps, with its pressure corrected to DFT's, to 45% of their starting temperature, and then to 300 K in a few ps. VASP, in r²SCAN+rVV10 without spin, then relaxed each glass's atoms and volume at 0 K. Springs kept the hot anions from pairing. So fast a quench leaves more disorder than a real glass has, and the composition may really crystallise or unmix.", "cell": "Number 5 of 6. One cell's values scatter about the glass's.", "atoms_in_the_cell": {"Ga": 38, "Mg": 4, "O": 61}, "structure": {"method": "A learned potential's quench, last relaxed in r²SCAN+rVV10 by our DFT code.", "cubic_cell_side_angstrom": 10.79, "positions_angstrom": {"Ga": [[4.99, 2.94, 10.69], [0.61, 6.44, 8.58], [1.22, 0.59, 2.72], [10.46, 7.14, 5.83], [1.31, 6.28, 0.38], [2.5, 9.63, 7.92], [6.63, 8.56, 10.3], [6.55, 10.44, 2.25], [9.66, 10.77, 0.88], [5.64, 7.03, 7.57], [4.62, 4.02, 5.83], [4.14, 1.63, 8.33], [2.43, 3.6, 2.46], [2.07, 5.84, 4.26], [7.23, 4.3, 0.51], [7.44, 5.66, 5.62], [7.16, 0.43, 5.08], [9.58, 3.67, 9.07], [9.43, 9.63, 6.74], [10.13, 4.28, 4.37], [0.06, 0.76, 8.87], [9.47, 1.99, 6.45], [2.24, 9.14, 4.89], [8.8, 6.84, 1.1], [4.06, 1.01, 5.36], [8.63, 6.95, 8.59], [10.21, 4.01, 1.41], [1.48, 9.34, 0.06], [5.24, 2.22, 2.69], [8.04, 8.17, 4.06], [3.92, 9.78, 1.52], [0.24, 8.29, 2.76], [3.78, 7.41, 9.87], [2.92, 6.68, 6.74], [3.49, 6.87, 2.03], [1.8, 2.8, 5.37], [5.94, 10.08, 7.46], [1.77, 3.38, 9.99]], "Mg": [[6.48, 3.38, 8.01], [5.07, 8.45, 4.59], [7.37, 0.75, 10.06], [8.59, 1.8, 2.94]], "O": [[5.7, 0.73, 6.21], [4.49, 2.61, 4.41], [1.65, 7.43, 1.83], [9.15, 7.89, 2.6], [6.86, 9.6, 3.93], [9.46, 8.62, 5.17], [0.91, 4.57, 3.47], [4.06, 10.59, 8.07], [8.5, 2.85, 7.81], [4.13, 8.37, 2.75], [3.35, 8.97, 10.72], [1.93, 2.09, 3.58], [6.79, 9.91, 9.1], [10.35, 1.14, 2.13], [2.21, 10.64, 1.36], [8.98, 3.57, 0.03], [3.3, 5.31, 2.97], [0.98, 9.77, 3.67], [4.9, 0.46, 1.95], [1.43, 9.22, 6.52], [3.31, 2.51, 9.76], [9.41, 0.53, 9.93], [1.52, 5.15, 9.59], [5.54, 7.33, 9.41], [0.69, 7.15, 4.28], [9.3, 5.64, 5.34], [8.76, 1.38, 4.92], [2.73, 4.45, 5.49], [9.21, 3.67, 2.91], [6.74, 1.3, 3.44], [1.18, 3.53, 0.99], [3.14, 7.39, 5.04], [6.51, 4.16, 5.9], [3.02, 7.79, 8.23], [9.76, 5.49, 8.72], [0.37, 2.62, 9.01], [1.41, 10.39, 9.26], [6.76, 6.99, 4.58], [10.66, 9.26, 1.03], [3.94, 3.04, 1.56], [7.91, 0.32, 1.22], [5.78, 1.71, 9.4], [4.48, 5.76, 6.94], [5.38, 8.54, 6.61], [6.04, 9.01, 1.12], [10.28, 0.46, 7.15], [2.6, 1.52, 6.39], [10.36, 5.82, 0.98], [9.85, 7.96, 7.61], [7.42, 5.78, 1.47], [3.34, 6.16, 0.33], [10.77, 3.14, 5.73], [3.77, 10.13, 4.68], [0.92, 7.65, 9.94], [7.36, 6.39, 7.42], [1.08, 6.27, 6.83], [6.42, 2.82, 1.27], [6.12, 4.29, 9.83], [8.3, 7.66, 10.25], [4.67, 3.05, 7.37], [7.72, 10.2, 6.61]]}}, "density": {"method": "The volume that VASP's r²SCAN+rVV10 gave after the learned potential's quench.", "known_error": "It was 4% from the measured density (root mean square) in 45 oxide glasses and dense films.", "g_per_cm3": 4.92}, "thermal_conductivity": {"method": "Calculated by the harmonic theory of Allen and Feldman, in r²SCAN+rVV10 without spin, by our plane-wave PAW DFT code. That relaxed the cell's atoms again at its volume, to 0.003 eV/Å, and found its force constants by perturbation theory, at 500 eV and Γ. They were interpolated to 4×4×4 wavevectors, with the long-ranged forces of the Born charges. A mode's diffusivity sums its couplings to the others by the heat flux, and we gave that sum's delta function a Gaussian's standard deviation of 1.1 meV, which is four spacings of the lower half of the modes. The modes have Bose–Einstein statistics, and the structure is frozen at every temperature. Anharmonicity, the long free paths of sound waves, any electrons' heat and a film's interfaces are left out.", "known_error": "It usually reads low, and it failed its check on films. For about 55 bulk oxide glasses at room temperature, it gave a median 0.8 of the measured value, and 0.65 to 1.1 for eight in ten. About a quarter of those were measured as diffusivities, which we multiplied by our own heat capacities. For 19 oxide and nitride films the median was 0.8 too, but that range was 0.5 to 1.6, and it predicted the changes between one laboratory's films no better than assuming none. In–Zn and In–Ga–Zn oxides read 0.45 to 0.75, and no oxide of Hf or Zr could be checked. Other temperatures are nearly unchecked, and the cold values can be much lower still, as Si₃N₄'s was at 100 K.", "at_300_k_w_per_m_k": 0.866, "along_x_y_and_z_at_300_k_w_per_m_k": [0.909, 0.778, 0.911], "by_temperature_w_per_m_k": {"100 K": 0.483, "150 K": 0.642, "200 K": 0.745, "250 K": 0.816, "300 K": 0.866, "400 K": 0.928, "500 K": 0.963, "600 K": 0.984}}, "dielectric_response": {"method": "Perturbation theory in r²SCAN+rVV10 by our DFT code, on a shifted 2×2×2 mesh, with the ions' part from the harmonic modes at Γ. One soft mode can dominate that part in a cell.", "known_error": "These weren't themselves checked against measurements. In 356 oxide cells both constants were a median 2% above those of a method in VASP, whose static constant erred by about 25% against measured oxides. That one was 1.6 to 1.8 times too high for five of nine films with much La or Zr, and only 0.4 to 0.6 of the four highest measured constants, those of Nb₂O₅, SrTa₂O₆, LaLuO₃ and a bismuth borate.", "electronic_dielectric_constant": 3.42, "static_dielectric_constant": 12.9, "mean_born_charges_e": {"Ga": 2.87, "Mg": 2.13, "O": -1.93}}, "run_times": ["r²SCAN+rVV10 relaxation, perturbation theory with a field and Allen–Feldman sums in our DFT code (103 atoms): 604 s on 16 vCPUs (AMD EPYC)."]}